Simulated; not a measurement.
{"formula": "LiB3O5", "space_group": "Pna2_1", "property": "relaxed structure and ground state", "method": {"name": "revPBE", "program": "dft", "in_general": "The crystal is relaxed with density functional theory in a plane-wave PAW code, using revPBE, a GGA functional, with spin. DFT starts from a learned potential's guess (PET-MAD or PET-OMat) where that lies near the starting structure, and from the starting structure too where the guess goes far. A few collinear magnetic orders are tried wherever a moment survives, and the relaxation keeps the starting symmetry unless such an order lowers it. All this is at 0 K, for perfectly ordered crystals, without zero-point energy, spin–orbit coupling, a Hubbard U or long-range dispersion forces."}, "values": {"volume_Å3_per_atom": 10.02, "density_g_per_cm3": 2.2, "formation_energy_eV_per_atom": -2.3, "band_gap_eV": 6.45, "least_direct_gap_eV": 6.47, "magnetic_order": "none"}, "structure": {"cell": {"a": 9.688, "b": 7.653, "c": 4.865}, "sites": [["Li", "4a", 0.1528, 0.0563, 0], ["B", "4a", 0.0095, 0.6668, 0.2122], ["B", "4a", 0.165, 0.748, 0.8437], ["B", "4a", 0.1728, 0.4431, 1.0279], ["O", "4a", 0.063, 0.7972, 1.037], ["O", "4a", 0.076, 0.5109, 0.2318], ["O", "4a", 0.1063, 0.2957, 0.8694], ["O", "4a", 0.2026, 0.884, 0.6766], ["O", "4a", 0.2195, 0.583, 0.8297]], "relaxed_in": "revPBE", "starting_structure": "a measured one from the Crystallography Open Database", "before_relaxation": {"space_group": "Pna2_1", "cell": {"a": 8.444, "b": 7.378, "c": 5.142}, "sites": [["Li", "4a", 0.0872, 0.0667, 0], ["B", "4a", 0.0097, 0.6643, 0.1448], ["B", "4a", 0.1571, 0.7485, 0.7651], ["B", "4a", 0.1943, 0.4432, 0.9481], ["O", "4a", 0.0581, 0.7978, 0.9694], ["O", "4a", 0.0865, 0.5044, 0.152], ["O", "4a", 0.1161, 0.2954, 0.8008], ["O", "4a", 0.1613, 0.8748, 0.5707], ["O", "4a", 0.2388, 0.5903, 0.7646]]}}, "measured": ["Measured at 293 K: a = 8.444 Å, b = 7.378 Å and c = 5.142 Å (Acta Crystallographica B, 1997; COD 2101954). The relaxed volume is 12.6% larger. In the measured cell, the relaxed fractional coordinates put the farthest atom 0.66 Å from its measured place. One Li atom's 4 nearest O in the measured crystal lie at a mean of 2.04 Å, and in the relaxed one the same atoms lie at a mean of 2.44 Å. Either the calculation or the measurement may be at fault, since published coordinates are often much less sure than the cell."], "notes_on_the_results": {"notes": ["Relaxed LiB₃O₅: space group Pna2_1, 36 atoms in the primitive cell, 10.02 Å³ per atom, 2.20 g/cm³", "Neighbours: Li has 4 O at 1.99 to 2.17 Å [LiO₄, with angles of 65 to 141°]. B1 and B2 have 3 O at 1.36 to 1.42 Å. B3 has 4 O (1 at 1.46, 1 at 1.48 and 2 at 1.51 Å). O1, O3, O4 and O5 have 2 B at 1.37 to 1.51 Å (118 to 138° apart) and 1 Li at 1.99 to 2.17 Å. O2 has 2 B at 1.36 and 1.46 Å (125° apart). The shortest Li–Li distance is 3.93 Å.", "DFT ends in this structure from a learned potential's guess, which lay near the starting structure.", "Formation energy: −2.300 eV per atom, from bcc Li (space group Im-3m), α-rhombohedral B (space group R-3m) and O₂ molecules.", "Magnetism: no moments survive from a start with parallel spins.", "Band gap (revPBE): 6.45 eV, indirect, from a point near k = (0.5, 0.31, 0.29) to Γ. The least direct gap is 6.47 eV, at Γ. Here k is in the reciprocal axes of the conventional cell."]}, "run_times": {"this_calculation": ["The learned potential PET-MAD, first guess at the structure, which DFT may not use (36 atoms): 16 s on 4 vCPUs (Intel Xeon).", "revPBE single point, 2 runs (36 atoms): 17 s (108 k-points) and 60 s (45 k-points, spin-polarised) on 4 vCPUs.", "revPBE relaxation, 2 runs (36 atoms, 45 k-points): 12 s (2 steps) and 1.8 min (28 steps) on 16 vCPUs.", "revPBE single point with band energies (36 atoms, 45 k-points, bands at 55 k-points): 14 s on 16 vCPUs (AMD EPYC).", "revPBE single point with band energies, 2 runs (36 atoms, 45 k-points): 19 s (bands at 10 k-points) and 20 s (bands at 14 k-points) on 4 vCPUs (AMD EPYC).", "Together these used 45 vCPU-minutes."]}}